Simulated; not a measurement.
{"formula": "V4CP2", "space_group": "P-62m", "property": "surface energy and work function", "of": {"face": "(1 1 -2 0)", "terminations": ["2 P, with 2 V at 0.10 Å beneath it as cut", "2 V, with 3 P at 0.17 Å beneath it as cut"]}, "method": {"name": "r²SCAN on a slab", "program": "dft", "known_error": "In our r²SCAN tests on four faces of Fe and Ni, work functions were 0.25 to 1.0 eV too low, and Fe's mean surface energy matched measurement; other magnets' are untested."}, "notes": ["The slab was started in the crystal's magnetic order, and no other was tried at the face.", "The surface stress is rough: in our test on one face of a metal, it went from 0.8 to 1.9 N/m with the mesh and the thickness.", "The cut breaks 29.0 V–P (2.36 to 2.76 Å) and 27.0 V–V (2.91 to 3.07 Å) bonds per nm², for the two new faces together.", "The slab's two sides differ, so its energy and stress are their means, and any pair of numbers is in the order of the terminations.", "The slab is bare and stoichiometric. A learned potential (PET-OMat) chose its cut and starting positions, from which r²SCAN relaxed it, with its middle held. A reconstruction may have been missed, and no other thickness was tried."], "caution": "The crystal's structure or ground state is in some doubt; see the notes after the results.", "structure": {"cell": {"a": 9.488, "c": 3.15}, "sites": [["V", "3f", 0.186, 0, 0], ["V", "3f", 0.4665, 0, 0], ["V", "6k", 0.2077, 0.7559, 0.5], ["C", "3g", 0.3304, 0, 0.5], ["P", "1b", 0, 0, 0.5], ["P", "2c", "1/3", "2/3", 0], ["P", "3f", 0.7175, 0, 0]], "relaxed_in": "r²SCAN", "starting_structure": "a calculated one from the Materials Project", "slab": {"atoms": 63, "thickness_A": 14.2, "surface_cell": {"a": 3.15, "b": 16.43, "gamma": 90.0}}}, "values": {"mean_surface_energy_J_per_m2": 2.12, "work_function_eV": [4.18, 4.48], "mean_tensile_surface_stress_averaged_over_directions_N_per_m": 2.0, "outer_atoms_move_out_from_slab_middle_A": [{"P": 0.01}, {"V": -0.34}]}, "ground_state": {"method": "r²SCAN", "program": "dft", "energy_above_hull_meV_per_atom": 0, "magnetic_order": "ferromagnetic", "kind_of_order_is_decided_in_this_method": false}, "notes_on_the_results": {"notes": ["The remaining notes are on the crystal's structure and ground state.", "The magnetic order is undecided, since the lowest states are too close to rank with confidence. DFT often gives a metal weak moments that the real one lacks, so this one's may not be real."]}, "run_times": {"this_property": ["The learned potential PET-OMat, first guess at the structure, which DFT may not use (21 atoms): 9 s on 4 vCPUs (AMD EPYC).", "The learned potential PET-OMat, screening and relaxations of candidate slabs, 5 runs: from 45 s (at most 96 atoms, 1 face) to 2.1 min (at most 96 atoms, 6 faces) on 16 vCPUs, summing to 6.6 min.", "r²SCAN relaxation in a fixed cell, 3 runs (spin-polarised, cell with vacuum): from 2.5 min (84 atoms, 16 k-points, 7 steps) to 5.9 min (63 atoms, 36 k-points, 6 steps) on 16 vCPUs (AMD EPYC), summing to 12 min.", "r²SCAN single point, 9 runs (spin-polarised): from 54 s (21 atoms, 756 k-points) to 4.8 min (63 atoms, 72 k-points, cell with vacuum) on 16 vCPUs (AMD EPYC), summing to 29 min.", "Together these used 13 vCPU-hours.", "These runs were for 3 cuts of its faces together."]}}